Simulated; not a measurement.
{"formula": "PNF2", "space_group": "Cmc2_1", "property": "quasiparticle band gap", "method": {"name": "G₀W₀ from r²SCAN, without phonons or spin–orbit coupling", "program": "dft", "known_error": "In our tests on 11 crystals to which it gave over 7 eV, G₀W₀ from r²SCAN missed the measured band gap by 0.45 eV on average and by up to 0.9, and was too wide in all five oxides and too narrow in three of four fluorides."}, "notes": ["Excitons absorb light below this gap: in our calculations on halides by 0.1 eV in a network with a narrow gap, as in PbI₂, and by 0.5 to 2.3 eV where the gap is wide or the complexes are separate, as in NaCl, LiF and Cs₂TiBr₆.", "The DFT code gives the quasiparticle levels, and our own scripts extrapolate them in plane waves and k-points and interpolate them onto a denser mesh of k-points.", "Coordinates of k are in the reciprocal axes of the conventional cell."], "caution": "Some of these results are doubtful; see the notes after them.", "values": {"band_gap_eV": 9.66, "gap_type": "direct, or nearly so", "valence_top_at": "Γ", "conduction_bottom_at": "Γ", "least_direct_gap_eV": 9.66, "numerical_error_eV": 0.08, "quasiparticle_weight_at_valence_top": 0.82, "quasiparticle_weight_at_conduction_bottom": 0.87, "gap_between_the_same_states_in_r²SCAN_eV": 6.62, "gap_between_the_same_states_with_bare_exchange_eV": 15.6}, "structure": {"cell": {"a": 8.373, "b": 5.143, "c": 4.907}, "sites": [["P", "4a", 0, 0.144, 0], ["N", "4a", 0, 0.0999, 0.3135], ["F", "8b", 0.1399, 0.3279, 0.9304]], "relaxed_in": "r²SCAN+rVV10", "starting_structure": "a calculated one from the Materials Project"}, "ground_state": {"method": "r²SCAN+rVV10", "program": "dft", "energy_above_hull_meV_per_atom": 0, "band_gap_eV": 6.54, "magnetic_order": "none"}, "notes_on_the_results": {"notes": ["G₀W₀ starts from r²SCAN without rVV10, whose gap on this structure is 6.62 eV.", "Other k-points, in another valley or along a flat band, lie so near an edge in energy that whether the gap is direct is too close to tell. Taken at face value, the valence band is 0.01 eV lower at the zone-boundary point k = (1, 0, 0) than at Γ.", "On 64 k-points, with the screening and the empty bands cut off at 100 eV, G₀W₀'s gap is an unconverged 9.20 eV. Extrapolating the mesh, from 36 and 64 points, changes that by −0.03 eV. Extrapolating the basis, by runs with harder PAW files and cutoffs of up to 260 eV on a coarser mesh, and by a remainder that is fitted to higher cutoffs in small cells, changes it by +0.49 eV. The numerical error is about ±0.08 eV, mostly from the basis.", "Leaving out phonons usually makes so wide a gap wider than the real one, but G₀W₀ itself can fall short here, and the two errors then partly cancel: against measured gaps with the phonons' narrowing removed, G₀W₀ from r²SCAN was 0.3 eV too narrow in MgO and 0.9 in LiF."]}, "run_times": {"this_property": ["G₀W₀@r²SCAN quasiparticle energies with their ground state, 6 runs (8 atoms): from 7 s (2×2×2 k-mesh, 264 bands, 100 eV screening cutoff) to 45 s (2×2×2 k-mesh, 1,030 bands, 260 eV screening cutoff) on 4 vCPUs (AMD EPYC), summing to 2.3 min.", "r²SCAN+rVV10 single point with band energies (8 atoms, 96 k-points, bands at 20 k-points): 10 s on 4 vCPUs (AMD EPYC).", "Together these used 9.8 vCPU-minutes."]}}